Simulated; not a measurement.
{"material": "amorphous SiO₂/largely crystalline HfO₂ with an oxide layer of 50% Mo and 50% Ta", "family": "dipole layers between amorphous silica and largely crystalline hafnia", "design": {"dopant": "Mo", "codopant": "Ta", "share": 50}, "added_cations_1e14_per_cm2": {"Mo": 3.63, "Ta": 3.63}, "method": "Learned potentials made this structure. NEP89 quenched the two films, and PET-MAD relaxed them, and then, with every mass set to 25 u, melted the middle of the stack at 5000 K, held it at 3200 K for 4.5 ps, cooled it to 1400 K in 9 ps and then to 100 K, and relaxed it. r²SCAN at 500 eV (PAW, Γ point, dipole correction) then relaxed it for up to 12 steps, towards 0.12 eV/Å. Atoms tagged 0 stayed where the potentials put them, and those tagged 2 moved as one body. The undoped stacks' and crystalline oxides' values were calculated beforehand in the DFT code, with the same PAW files. A threshold shift is the vacuum step of a blank, which is the same stack with a layer of HfO₂, less this stack's.", "check_against_measurements": "This method missed its check: for six elements, differences between mean shifts were 0.32 V off, where 0.25 was allowed and predicting no change gives 0.44. That supports a large change's direction, and not its size. The other quantities are unchecked. No measured shift was compared for Mo.", "limits": "There is no silicon channel, gate metal or fixed charge, and the layer was put at the interface by hand. The potentials have no explicit long-range electrostatics. PET-MAD's energies favour large dipoles more than r²SCAN's do, so it probably exaggerates differences between layers. The slab's free faces can set its gap. The melt's height is fixed by an assumed volume for each oxide, which the added thickness mostly repeats.", "note": "This is one small glass. Its step scatters from glass to glass by 0.6 to 1.2 V, depending on the layer, so only the mean of many is a prediction. A state's shares are as the DFT code divides it among the atoms, and another division would give other shares.", "zero_of_the_shifts": "The blank only adds HfO₂ to HfO₂, which should shift nothing, yet its vacuum step lies 0.26 ± 0.05 V from that of the stack with no layer, for an unknown cause. So the zero of these shifts is unsure by about that much, and those from the blank were mostly more negative than the measured ones.", "threshold_shift_of_all_cells_V": {"mean": -0.344, "standard_error": 0.074, "cells": 125, "mean_from_the_stack_with_no_layer": -0.078}, "r2SCAN": {"vacuum_step_hafnia_less_silica_eV": -0.388, "slab_gap_eV": 1.838, "highest_filled_state_shares": {"Si": 0.0, "O": 0.95, "Hf": 0.05, "Ta": 0.0, "Mo": 0.0}, "lowest_empty_state_shares": {"Si": 0.0, "O": 0.39, "Hf": 0.03, "Ta": 0.01, "Mo": 0.56}, "threshold_shift_V": -1.445, "largest_force_left_eV_per_angstrom": 0.115, "dopants": {"Mo": {"effective_coordination_number": 3.92, "oxygen_bond_angstrom": 1.798, "share_of_its_oxygens_on_Si": 0.12, "share_of_its_oxygens_on_Hf": 0.53}, "Ta": {"effective_coordination_number": 5.48, "oxygen_bond_angstrom": 1.964, "share_of_its_oxygens_on_Si": 0.1, "share_of_its_oxygens_on_Hf": 0.71}}, "Si_O_Si_bridges": 45, "oxygens_on_one_Si": 6, "O_O_bonds": 0}, "structure_from_the_learned_potentials": {"cell_angstrom": [10.5, 10.5, 30.0], "elements": "Si O O O O Si O Si O O O O O O O O Si O O O O Si Si O Si Si Si Si O O O O O O O O O Si O O O Si Si O O O Si O Si Si Si Si O O Si O O O O O O O Si Si O O Si Si O Si O O Hf O O O Hf O O Hf O Hf Hf Hf O O O Hf Hf Hf O O O O O O O O O O O Hf O Hf Hf O O O Hf Hf O Hf O Hf O O O O O Hf Hf O O O O O Hf O O O O Hf Hf O Hf O O O O O O O Hf Hf Ta Mo O Mo O Ta Mo O O O Ta O O O O O O O O O O O O Mo O O Ta O O O", "tags": "111110011001101000000000011101110111111111001001100110110110101100000001212111111121211212121212122122221121111111212222212221112212211122221222111111111111111111111111111111", "positions_angstrom": [[1.217, 9.663, 11.317], [5.743, 3.636, 10.661], [7.583, 10.167, 12.58], [1.491, 8.096, 11.095], [4.029, 0.031, 10.195], [8.188, 0.898, 6.659], [1.486, 5.811, 5.01], [3.785, 0.44, 11.733], [10.157, 6.39, 11.637], [5.612, 6.841, 7.007], [10.018, 4.666, 8.27], [8.223, 3.327, 9.652], [9.018, 5.384, 18.638], [2.063, 1.444, 7.63], [8.658, 9.031, 10.282], [3.98, 1.221, 5.682], [5.26, 0.381, 6.252], [0.76, 6.857, 7.326], [5.217, 0.581, 7.853], [10.128, 4.132, 5.763], [8.543, 2.496, 6.986], [6.962, 6.324, 7.806], [1.515, 7.2, 5.92], [6.756, 0.891, 5.847], [4.861, 9.972, 8.961], [1.202, 6.509, 11.134], [9.362, 2.312, 10.236], [6.369, 0.599, 13.136], [9.312, 0.175, 5.685], [3.79, 2.067, 11.747], [7.821, 5.112, 11.443], [2.329, 5.861, 12.132], [3.102, 7.544, 6.133], [10.278, 9.99, 12.016], [4.972, 10.396, 12.706], [2.384, 10.322, 12.236], [6.245, 9.415, 9.579], [9.972, 3.121, 13.211], [1.379, 10.371, 9.877], [10.409, 1.804, 9.093], [6.602, 5.48, 9.138], [5.031, 3.077, 11.994], [1.259, 4.335, 5.724], [4.125, 8.691, 8.268], [1.409, 5.807, 9.672], [7.865, 5.227, 6.94], [2.407, 1.551, 6.0], [7.948, 6.729, 13.368], [8.886, 5.781, 12.457], [0.943, 5.465, 8.147], [9.067, 4.085, 7.019], [7.714, 9.152, 8.965], [6.19, 2.179, 12.731], [0.387, 9.993, 7.55], [8.758, 10.148, 11.459], [8.779, 2.277, 13.948], [1.448, 0.438, 5.304], [8.498, 1.055, 10.726], [4.425, 4.331, 12.824], [7.754, 7.709, 8.238], [10.106, 2.867, 11.592], [8.077, 10.421, 8.004], [7.112, 4.382, 10.208], [3.395, 5.498, 13.298], [0.643, 8.482, 5.367], [5.111, 9.277, 5.928], [0.287, 9.986, 5.926], [4.492, 8.036, 6.811], [2.027, 2.975, 5.266], [0.948, 0.635, 8.551], [1.867, 4.512, 7.227], [0.912, 2.933, 13.983], [8.464, 9.684, 23.451], [2.587, 5.133, 14.665], [4.584, 9.677, 24.937], [9.657, 2.804, 19.077], [9.966, 1.1, 20.837], [6.247, 0.567, 19.239], [8.633, 7.976, 19.475], [2.166, 6.214, 19.631], [6.098, 9.637, 21.233], [4.811, 7.965, 20.916], [0.63, 0.923, 24.548], [6.422, 6.531, 14.632], [7.349, 0.935, 23.168], [8.658, 5.97, 21.221], [6.022, 2.731, 20.959], [5.881, 0.93, 24.562], [7.325, 6.347, 19.704], [3.222, 6.168, 23.457], [3.547, 9.749, 21.328], [1.775, 9.67, 24.976], [5.977, 6.191, 21.178], [4.584, 6.172, 24.939], [3.452, 6.075, 21.218], [1.776, 6.168, 24.976], [8.703, 9.744, 21.322], [7.029, 6.184, 24.99], [1.779, 2.669, 24.975], [0.813, 9.641, 20.854], [4.634, 4.428, 22.974], [0.632, 7.921, 24.552], [4.63, 0.925, 22.976], [0.631, 4.42, 24.551], [2.21, 2.694, 19.795], [10.381, 10.244, 17.156], [4.587, 2.68, 24.931], [8.694, 3.73, 16.318], [4.843, 4.185, 17.426], [10.121, 7.96, 20.804], [0.677, 6.226, 21.01], [0.868, 8.628, 17.116], [9.816, 7.272, 16.752], [10.036, 4.271, 20.733], [9.877, 0.935, 22.964], [3.495, 2.75, 21.358], [9.881, 7.929, 22.969], [4.634, 7.92, 22.979], [9.834, 9.684, 24.922], [5.881, 4.43, 24.564], [8.467, 6.184, 23.457], [8.904, 0.373, 19.205], [7.352, 7.932, 23.171], [7.03, 2.681, 24.984], [7.027, 9.681, 24.981], [6.168, 8.01, 19.349], [4.983, 4.359, 20.856], [5.065, 5.612, 16.058], [2.103, 0.92, 23.16], [9.835, 6.178, 24.93], [8.785, 2.696, 21.389], [8.465, 2.684, 23.453], [3.22, 9.671, 23.458], [3.742, 4.078, 19.195], [5.073, 0.999, 20.87], [3.286, 8.058, 19.602], [9.879, 4.432, 22.968], [2.108, 7.919, 23.167], [7.352, 4.437, 23.173], [2.104, 4.42, 23.162], [0.826, 2.71, 21.25], [9.837, 2.68, 24.924], [5.883, 7.928, 24.566], [3.22, 2.672, 23.453], [2.371, 9.887, 19.658], [9.244, 5.632, 16.904], [8.265, 1.256, 16.541], [7.585, 9.826, 15.808], [0.634, 2.319, 16.668], [1.546, 3.616, 15.676], [7.485, 2.871, 15.336], [6.909, 4.289, 14.47], [7.642, 6.073, 16.253], [0.837, 7.753, 18.964], [9.762, 1.454, 17.743], [2.412, 9.639, 17.804], [1.193, 4.426, 19.345], [1.016, 1.039, 19.27], [3.5, 0.983, 19.506], [6.128, 4.893, 18.895], [2.933, 6.123, 17.528], [9.579, 4.683, 13.432], [6.07, 2.863, 16.517], [7.5, 9.38, 17.494], [6.622, 0.759, 14.752], [0.42, 4.994, 16.33], [1.898, 7.748, 15.537], [3.435, 6.887, 15.97], [9.068, 9.421, 15.139], [4.386, 8.192, 16.405], [7.373, 9.656, 19.685], [6.568, 8.482, 15.049], [4.376, 6.713, 13.891], [3.164, 3.314, 16.555]]}, "structure_after_r2SCAN": {"cell_angstrom": [10.5, 10.5, 30.0], "elements": "Si O O O O Si O Si O O O O O O O O Si O O O O Si Si O Si Si Si Si O O O O O O O O O Si O O O Si Si O O O Si O Si Si Si Si O O Si O O O O O O O Si Si O O Si Si O Si O O Hf O O O Hf O O Hf O Hf Hf Hf O O O Hf Hf Hf O O O O O O O O O O O Hf O Hf Hf O O O Hf Hf O Hf O Hf O O O O O Hf Hf O O O O O Hf O O O O Hf Hf O Hf O O O O O O O Hf Hf Ta Mo O Mo O Ta Mo O O O Ta O O O O O O O O O O O O Mo O O Ta O O O", "tags": "111110011001101000000000011101110111111111001001100110110110101100000001212111111121211212121212122122221121111111212222212221112212211122221222111111111111111111111111111111", "positions_angstrom": [[1.262, 9.639, 11.313], [5.81, 3.595, 10.611], [7.608, 10.073, 12.506], [1.589, 8.089, 11.055], [4.026, 0.01, 10.197], [8.188, 0.898, 6.659], [1.486, 5.811, 5.01], [3.816, 0.414, 11.741], [10.296, 6.343, 11.614], [5.612, 6.841, 7.007], [10.018, 4.666, 8.27], [8.245, 3.285, 9.602], [9.233, 5.266, 18.488], [2.063, 1.444, 7.63], [8.704, 9.017, 10.236], [3.98, 1.221, 5.682], [5.26, 0.381, 6.252], [0.76, 6.857, 7.326], [5.217, 0.581, 7.853], [10.128, 4.132, 5.763], [8.543, 2.496, 6.986], [6.962, 6.324, 7.806], [1.515, 7.2, 5.92], [6.756, 0.891, 5.847], [4.861, 9.972, 8.961], [1.327, 6.497, 11.1], [9.398, 2.296, 10.194], [6.426, 0.523, 13.084], [9.312, 0.175, 5.685], [3.852, 2.039, 11.745], [7.942, 5.061, 11.397], [2.502, 5.854, 12.035], [3.102, 7.544, 6.133], [10.319, 9.908, 12.016], [5.0, 10.352, 12.702], [2.411, 10.31, 12.243], [6.253, 9.422, 9.574], [10.119, 3.06, 13.115], [1.372, 10.392, 9.889], [10.404, 1.805, 9.019], [6.64, 5.481, 9.144], [5.124, 3.02, 11.945], [1.259, 4.335, 5.724], [4.125, 8.691, 8.268], [1.481, 5.8, 9.635], [7.865, 5.227, 6.94], [2.407, 1.551, 6.0], [8.109, 6.684, 13.306], [9.025, 5.716, 12.408], [0.943, 5.465, 8.147], [9.067, 4.085, 7.019], [7.72, 9.151, 8.957], [6.289, 2.091, 12.63], [0.387, 9.993, 7.55], [8.818, 10.104, 11.433], [8.95, 2.18, 13.829], [1.448, 0.438, 5.304], [8.581, 1.031, 10.737], [4.577, 4.289, 12.781], [7.754, 7.709, 8.238], [10.21, 2.871, 11.487], [8.077, 10.421, 8.004], [7.171, 4.36, 10.181], [3.543, 5.465, 13.216], [0.643, 8.482, 5.367], [5.111, 9.277, 5.928], [0.287, 9.986, 5.926], [4.492, 8.036, 6.811], [2.027, 2.975, 5.266], [0.948, 0.635, 8.551], [1.867, 4.512, 7.227], [1.088, 2.862, 13.809], [8.687, 9.543, 23.289], [2.72, 5.071, 14.552], [4.806, 9.536, 24.775], [9.887, 2.692, 18.908], [10.174, 0.963, 20.686], [6.44, 0.411, 19.074], [8.832, 7.843, 19.326], [2.361, 6.092, 19.494], [6.32, 9.492, 21.096], [5.027, 7.813, 20.758], [0.852, 0.781, 24.386], [6.592, 6.486, 14.567], [7.572, 0.794, 23.006], [8.885, 5.843, 21.054], [6.232, 2.589, 20.787], [6.104, 0.789, 24.4], [7.531, 6.21, 19.548], [3.444, 6.027, 23.295], [3.769, 9.62, 21.155], [1.997, 9.529, 24.814], [6.201, 6.05, 21.023], [4.806, 6.03, 24.777], [3.678, 5.937, 21.048], [1.999, 6.026, 24.814], [8.919, 9.606, 21.158], [7.252, 6.042, 24.828], [2.001, 2.527, 24.813], [1.024, 9.505, 20.688], [4.856, 4.286, 22.812], [0.854, 7.779, 24.39], [4.852, 0.784, 22.814], [0.853, 4.279, 24.389], [2.415, 2.556, 19.634], [10.592, 10.127, 16.98], [4.809, 2.538, 24.769], [8.844, 3.622, 16.199], [5.018, 4.09, 17.282], [10.321, 7.813, 20.651], [0.903, 6.107, 20.876], [1.059, 8.507, 16.974], [10.001, 7.162, 16.593], [10.257, 4.132, 20.587], [10.099, 0.793, 22.802], [3.711, 2.608, 21.188], [10.104, 7.788, 22.807], [4.856, 7.778, 22.817], [10.056, 9.542, 24.76], [6.103, 4.289, 24.402], [8.69, 6.042, 23.295], [9.099, 0.254, 19.05], [7.574, 7.79, 23.009], [7.252, 2.54, 24.822], [7.249, 9.54, 24.819], [6.369, 7.871, 19.189], [5.194, 4.214, 20.699], [5.233, 5.513, 15.913], [2.326, 0.779, 22.998], [10.058, 6.037, 24.768], [9.002, 2.556, 21.216], [8.688, 2.543, 23.291], [3.442, 9.53, 23.296], [3.945, 3.93, 19.033], [5.279, 0.862, 20.706], [3.485, 7.92, 19.46], [10.101, 4.291, 22.806], [2.33, 7.777, 23.005], [7.574, 4.296, 23.011], [2.326, 4.278, 23.0], [1.04, 2.559, 21.086], [10.06, 2.539, 24.762], [6.105, 7.786, 24.404], [3.442, 2.53, 23.291], [2.578, 9.757, 19.506], [9.442, 5.523, 16.758], [8.456, 1.127, 16.399], [7.767, 9.736, 15.698], [0.814, 2.201, 16.49], [1.736, 3.496, 15.524], [7.642, 2.757, 15.219], [7.072, 4.164, 14.349], [7.817, 5.968, 16.125], [1.025, 7.616, 18.812], [9.968, 1.322, 17.603], [2.612, 9.493, 17.654], [1.405, 4.298, 19.212], [1.216, 0.903, 19.094], [3.703, 0.849, 19.335], [6.325, 4.775, 18.718], [3.115, 5.993, 17.389], [9.713, 4.614, 13.381], [6.245, 2.751, 16.404], [7.749, 9.226, 17.361], [6.755, 0.696, 14.676], [0.601, 4.856, 16.217], [2.095, 7.675, 15.385], [3.614, 6.809, 15.851], [9.215, 9.294, 14.977], [4.563, 8.091, 16.349], [7.576, 9.514, 19.55], [6.682, 8.435, 14.934], [4.513, 6.677, 13.807], [3.36, 3.197, 16.372]]}, "run_times": ["melt and quench of 2 cells with the learned potential PET-MAD, 64 runs (174 atoms): 3,138 to 5,772 s each on 4 vCPUs (AMD EPYC, Intel Xeon).", "r²SCAN relaxation, 128 runs (174 atoms): 139 to 947 s each on 16 vCPUs (AMD EPYC, Intel Xeon).", "HSE06 single point, 4 runs (174 atoms): 534 to 1,585 s each on 16 vCPUs (AMD EPYC, Intel Xeon)."]}